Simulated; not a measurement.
{"formula": "Nb2GaSb3", "space_group": "P-4m2", "property": "relaxed structure and formation energy", "method": {"name": "r²SCAN", "program": "dft", "known_error": "On compounds other than oxides and halides in our tests, it missed measured formation enthalpies by 0.06 eV per atom and volumes by 1.6% on average. Its competing phases and elements may have used any of our builds. Put on one zero, their energies agreed within 0.13 meV per atom in nine of ten, but about one magnetic run in fifty ended in another state."}, "notes": ["A learned potential took the relaxation's first steps, and DFT finished it. No distortion of lower symmetry was looked for, except any that an order of spins or orbitals brings, so the crystal may be unstable against one.", "The values with spin–orbit coupling rest on a further run, with no atom moved. All the others leave it out.", "The hull is built from a list of measured and predicted phases of these elements, in the same method. Most of those were relaxed by a learned potential and then loosely by DFT, which in a few left the potential's cell as it was.", "In our tests the cohesive energies of 22 transition metals missed by 0.4 eV per atom on average, and a compound carries its elements' errors in proportion.", "The states at the Fermi level are averaged over about 0.1 eV.", "A label such as Sb1 counts that element's sites, in the structure's order.", "The formation energy is relative to bcc Nb, α-Ga and rhombohedral Sb.", "Our list of phases has no other structure of this formula, so none was compared."], "values": {"formation_energy_eV_per_atom": -0.319, "energy_above_hull_meV_per_atom": 15, "cohesive_energy_eV_per_atom": 4.21, "band_gap_eV": 0.0, "states_at_fermi_level_per_eV_per_atom": 0.25, "unenhanced_sommerfeld_coefficient_mJ_per_K2_per_mol_of_atoms": 0.6, "density_g_per_cm3": 8.4, "volume_Å3_per_atom": 20.45, "magnetic_order": "none", "formation_energy_with_spin_orbit_eV_per_atom": -0.318, "band_gap_with_spin_orbit_eV": 0.0, "states_at_fermi_level_with_spin_orbit_per_eV_per_atom": 0.25, "dimensions_of_bonding": 3, "is_polar": false, "nearest_neighbours_Å": {"Ga–Sb": 2.71, "Nb–Ga": 2.86, "Nb–Sb": 2.86}, "neighbours": {"Nb": "2 Ga at 2.86 Å and 7 Sb (2 at 2.86, 4 at 2.93 and 1 at 2.98 Å)", "Ga": "4 Sb at 2.71 Å and 4 Nb at 2.86 Å", "Sb1": "4 Ga at 2.71 Å and 4 Nb at 2.86 Å", "Sb2": "5 Nb (4 at 2.93 and 1 at 2.98 Å) and 4 Sb at 3.29 Å"}, "shortest_distances_of_other_pairs_Å": {"Nb–Nb": 3.83, "Ga–Ga": 3.83}, "lowest_mixture_of_other_formulas": [{"formula": "NbSb2", "space_group": "C2/m", "share_of_atoms": 0.75, "formation_energy_eV_per_atom": -0.319, "structure_is_from": "the Materials Project"}, {"formula": "NbGa2", "space_group": "Pnma", "share_of_atoms": 0.25, "formation_energy_eV_per_atom": -0.378, "structure_is_by_analogy": true}], "energy_above_that_mixture_meV_per_atom": 15}, "structure": {"cell": {"a": 3.832, "c": 8.357}, "sites": [["Nb", "2g", 0, 0.5, 0.2547], ["Ga", "1a", 0, 0, 0], ["Sb", "1b", 0.5, 0.5, 0], ["Sb", "2g", 0, 0.5, 0.6115]], "relaxed_in": "r²SCAN", "before_relaxation": {"source": "a calculated one from the Alexandria database", "space_group": "P-4m2", "cell": {"a": 3.853, "c": 8.394}, "sites": [["Nb", "2g", 0, 0.5, 0.2548], ["Ga", "1a", 0, 0, 0], ["Sb", "1b", 0.5, 0.5, 0], ["Sb", "2g", 0, 0.5, 0.6113]]}}, "notes_on_the_results": {"notes": ["No lower state came from starting with parallel spins.", "It has no gap, as the valence and conduction bands overlap, by at least 0.55 eV.", "With spin–orbit coupling it has no gap, as the valence and conduction bands overlap by at least 0.57 eV. Without it there is none, as they overlap by at least 0.55 eV. The two overlaps come from different k-points, so a change in them needn't all be the coupling's."]}, "run_times": {"relaxation_and_ground_state": ["The learned potential PET-MAD, first guess at the structure, which DFT may not use (6 atoms): 16 s on 4 vCPUs (AMD EPYC).", "r²SCAN single point, 5 runs (6 atoms): from 9 s (294 k-points, light settings) to 15 s (648 k-points) on 4 vCPUs (AMD EPYC), summing to 60 s.", "r²SCAN relaxation (6 atoms, 294 k-points, 6 steps): 18 s on 4 vCPUs (AMD EPYC).", "r²SCAN single point with band energies, 3 runs (6 atoms, 384 k-points): from 11 s (bands at 18 k-points) to 19 s (bands at 178 k-points) on 4 vCPUs (AMD EPYC), summing to 43 s.", "r²SCAN single point with band energies (6 atoms, 384 k-points, bands at 541 k-points): 12 s on 16 vCPUs (AMD EPYC).", "r²SCAN single point with density of states (6 atoms, 144 k-points, 1,152-point k-mesh for the density of states): 18 s on 4 vCPUs (AMD EPYC).", "r²SCAN+SOC single point with density of states (6 atoms, 144 k-points, 1,152-point k-mesh for the density of states): 16 s on 16 vCPUs (AMD EPYC).", "r²SCAN+SOC single point with band energies (6 atoms, 144 k-points, bands at 13 k-points): 19 s on 4 vCPUs (AMD EPYC).", "Together these used 19 vCPU-minutes."]}}